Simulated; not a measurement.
{"material": "amorphous SiO₂/largely crystalline HfO₂ with an oxide layer of 75% Sn and 25% Nd", "family": "dipole layers between amorphous silica and largely crystalline hafnia", "design": {"dopant": "Sn", "codopant": "Nd", "share": 25}, "added_cations_1e14_per_cm2": {"Nd": 1.81, "Sn": 5.44}, "method": "Learned potentials made this structure. NEP89 quenched the two films, and PET-MAD relaxed them, and then, with every mass set to 25 u, melted the middle of the stack at 5000 K, held it at 3200 K for 4.5 ps, cooled it to 1400 K in 9 ps and then to 100 K, and relaxed it. r²SCAN in our DFT code at 500 eV (PAW, Γ point, dipole correction) then relaxed it for up to 12 steps, towards 0.12 eV/Å. Atoms tagged 0 stayed where the potentials put them, and those tagged 2 moved as one body. The undoped stacks' and crystalline oxides' values were calculated beforehand in our DFT code, with the same PAW files. A threshold shift is the vacuum step of a blank, which is the same stack with a layer of HfO₂, less this stack's. The learned potential is poor for open 4f shells, so it melted La in place of Nd, and only the DFT relaxation tells the two apart. There Nd is trivalent, with its 4f electrons held in the core, so their levels are left out of the gap.", "check_against_measurements": "This method missed its check: for six elements, differences between mean shifts were 0.32 V off, where 0.25 was allowed and predicting no change gives 0.44. That supports a large change's direction, and not its size. The other quantities are unchecked. No measured shift was compared for Nd. No measured shift was compared for Sn.", "limits": "There is no silicon channel, gate metal or fixed charge, and the layer was put at the interface by hand. The potentials have no explicit long-range electrostatics. PET-MAD's energies favour large dipoles more than r²SCAN's do, so it probably exaggerates differences between layers. The slab's free faces can set its gap. The melt's height is fixed by an assumed volume for each oxide, which the added thickness mostly repeats.", "note": "This is one small glass. Its step scatters from glass to glass by 0.6 to 1.2 V, depending on the layer, so only the mean of many is a prediction. A state's shares are as our DFT code divides it among the atoms, and another division would give other shares.", "caution": "Some of these results are doubtful; see the notes after them.", "zero_of_the_shifts": "The blank only adds HfO₂ to HfO₂, which should shift nothing, yet its vacuum step lies 0.26 ± 0.05 V from that of the stack with no layer, for an unknown cause. So the zero of these shifts is unsure by about that much, and those from the blank were mostly more negative than the measured ones. This layer's mean shift is negative from the blank and positive from the stack with no layer, so the calculation doesn't show which way it moves a threshold.", "threshold_shift_of_all_cells_V": {"mean": -0.174, "standard_error": 0.07, "cells": 122, "mean_from_the_stack_with_no_layer": 0.072}, "r2SCAN": {"vacuum_step_hafnia_less_silica_eV": -2.498, "slab_gap_eV": 2.861, "highest_filled_state_shares": {"O": 0.95, "Si": 0.03, "Hf": 0.0, "Sn": 0.0, "Nd": 0.01}, "lowest_empty_state_shares": {"O": 0.57, "Si": 0.02, "Hf": 0.13, "Sn": 0.28, "Nd": 0.01}, "threshold_shift_V": 1.471, "largest_force_left_eV_per_angstrom": 0.534, "dopants": {"Nd": {"effective_coordination_number": 4.14, "oxygen_bond_angstrom": 2.341, "share_of_its_oxygens_on_Si": 0.7, "share_of_its_oxygens_on_Hf": 0.3}, "Sn": {"effective_coordination_number": 5.15, "oxygen_bond_angstrom": 2.027, "share_of_its_oxygens_on_Si": 0.26, "share_of_its_oxygens_on_Hf": 0.63}}, "Si_O_Si_bridges": 43, "oxygens_on_one_Si": 10, "O_O_bonds": 0}, "structure_from_the_learned_potentials": {"cell_angstrom": [10.5, 10.5, 29.0], "elements": "O Si O Si O O O O O O Si O Si O O O O Si O Si O O O Si O O Si O O O O Si Si Si O O Si O Si O O O O O O O Si Si Si O Si O Si Si O Si O O O O Si O Si Si O O O O O O Si O O Hf O O O O O O O Hf O O Hf O O Hf Hf Hf Hf O O O O O Hf O O O O O Hf O Hf Hf Hf O Hf O Hf Hf O O O Hf O Hf Hf O O O O Hf O O O O O O Hf O O Hf O O Hf O O Hf Hf O O O O O O Sn Sn O Nd Sn O O Nd Sn O Sn O O Sn O O O O O O", "tags": "10001100010110110101101110011001111100011100111000100111100001000000010011211212221112221112221121211221212112211211211221221222211222112112221111111111111111111111111", "positions_angstrom": [[1.616, 3.845, 9.656], [8.499, 0.38, 6.35], [6.005, 5.307, 7.942], [9.253, 5.872, 6.885], [7.035, 1.786, 12.037], [6.667, 3.768, 10.186], [2.183, 1.842, 8.131], [8.112, 10.235, 7.793], [0.698, 2.908, 6.21], [6.213, 8.949, 9.156], [9.8, 2.844, 7.057], [9.74, 5.608, 10.423], [1.059, 2.345, 9.216], [5.594, 0.103, 7.324], [3.229, 5.948, 10.713], [9.059, 0.322, 11.186], [1.512, 9.627, 7.799], [6.576, 8.267, 10.576], [10.091, 1.973, 8.394], [9.34, 7.046, 9.733], [4.239, 3.99, 9.418], [7.318, 10.379, 5.338], [6.844, 0.918, 9.708], [3.022, 4.328, 10.438], [5.629, 0.304, 14.223], [7.854, 5.862, 6.053], [1.434, 7.113, 6.036], [0.019, 1.44, 13.109], [2.546, 8.486, 9.822], [1.994, 0.681, 5.77], [9.397, 4.352, 7.424], [1.276, 8.466, 10.888], [0.088, 0.683, 11.699], [6.623, 4.046, 14.626], [1.056, 8.469, 16.774], [5.542, 7.119, 10.997], [5.011, 2.874, 6.135], [5.503, 6.865, 5.835], [4.252, 7.87, 5.843], [8.005, 7.56, 10.447], [9.116, 6.488, 12.791], [3.123, 3.532, 11.837], [9.069, 6.907, 8.148], [4.816, 9.271, 5.127], [10.498, 8.124, 9.955], [3.86, 8.369, 12.399], [7.012, 3.372, 11.742], [2.5, 8.381, 8.191], [2.096, 2.129, 6.526], [8.59, 2.023, 6.328], [4.135, 6.814, 11.808], [5.71, 4.23, 5.554], [5.738, 3.947, 8.818], [9.543, 5.154, 11.958], [8.538, 3.89, 12.061], [7.459, 0.5, 11.168], [7.788, 5.135, 14.849], [1.685, 7.072, 7.655], [0.053, 6.23, 5.917], [9.991, 10.393, 6.044], [1.025, 9.971, 6.269], [6.14, 3.945, 13.027], [6.66, 10.376, 8.505], [6.28, 5.552, 6.341], [3.852, 8.416, 7.31], [5.303, 1.534, 5.253], [3.381, 3.003, 6.101], [5.571, 2.79, 7.68], [1.128, 8.597, 5.441], [0.862, 1.558, 10.582], [5.718, 0.02, 5.7], [2.946, 6.941, 5.35], [8.165, 0.036, 19.943], [2.891, 7.563, 16.523], [6.424, 9.234, 22.053], [9.742, 2.819, 17.782], [4.175, 6.893, 17.955], [6.422, 3.988, 22.055], [0.366, 4.712, 12.89], [8.175, 3.662, 23.866], [8.174, 8.913, 23.866], [4.672, 5.102, 22.348], [2.992, 9.235, 18.177], [0.952, 0.068, 20.212], [9.998, 1.427, 19.55], [9.923, 9.236, 22.05], [1.181, 1.219, 23.813], [8.173, 10.351, 22.34], [1.009, 4.032, 17.446], [3.02, 3.2, 19.999], [8.191, 3.926, 18.574], [9.926, 1.261, 21.859], [4.675, 1.219, 23.812], [2.92, 3.989, 22.055], [6.571, 7.795, 13.706], [1.268, 2.594, 19.294], [4.675, 10.35, 22.341], [4.759, 2.474, 19.433], [1.171, 3.66, 23.873], [4.193, 5.901, 13.119], [6.337, 4.903, 18.278], [6.424, 6.512, 21.863], [2.923, 7.766, 23.445], [9.733, 5.302, 18.255], [2.923, 2.513, 23.44], [10.214, 6.447, 19.836], [9.924, 2.515, 23.441], [9.987, 0.021, 18.063], [8.162, 9.374, 17.841], [1.169, 8.913, 23.867], [1.173, 5.1, 22.348], [10.227, 6.882, 16.769], [3.125, 4.044, 18.111], [2.926, 1.266, 21.853], [4.948, 10.438, 20.225], [2.947, 6.506, 19.611], [4.669, 3.66, 23.869], [6.167, 6.365, 19.709], [4.868, 9.056, 18.815], [9.926, 3.985, 22.054], [8.166, 1.223, 23.81], [1.359, 5.134, 20.249], [1.18, 6.472, 23.817], [1.172, 10.352, 22.34], [9.691, 7.98, 18.642], [2.928, 6.516, 21.861], [2.922, 9.24, 22.058], [9.923, 6.511, 21.863], [8.175, 6.471, 23.818], [4.191, 8.62, 15.569], [6.494, 1.259, 19.644], [6.422, 1.262, 21.854], [4.675, 8.909, 23.866], [6.424, 7.763, 23.445], [8.127, 5.533, 20.17], [10.394, 5.097, 15.874], [9.924, 7.768, 23.442], [4.385, 5.064, 20.252], [6.758, 8.009, 18.802], [6.421, 2.514, 23.438], [8.175, 5.101, 22.346], [4.674, 6.469, 23.823], [8.26, 2.627, 20.036], [1.348, 7.752, 19.993], [8.286, 7.619, 16.534], [1.567, 6.168, 17.825], [6.88, 2.437, 17.845], [5.038, 3.488, 17.499], [1.022, 9.296, 18.671], [5.299, 4.331, 15.539], [3.349, 4.048, 13.954], [8.11, 7.081, 14.53], [6.724, 9.587, 11.593], [2.217, 6.375, 15.001], [9.923, 2.881, 14.692], [6.367, 1.023, 15.938], [7.353, 2.638, 15.052], [5.046, 9.0, 13.843], [6.243, 10.402, 18.007], [4.582, 7.672, 20.257], [0.761, 6.575, 13.663], [1.424, 7.307, 12.004], [0.972, 9.817, 11.714], [7.992, 10.438, 16.17], [1.506, 3.131, 15.791], [10.062, 7.652, 14.802], [4.634, 1.874, 16.419]]}, "structure_after_r2SCAN": {"cell_angstrom": [10.5, 10.5, 29.0], "elements": "O Si O Si O O O O O O Si O Si O O O O Si O Si O O O Si O O Si O O O O Si Si Si O O Si O Si O O O O O O O Si Si Si O Si O Si Si O Si O O O O Si O Si Si O O O O O O Si O O Hf O O O O O O O Hf O O Hf O O Hf Hf Hf Hf O O O O O Hf O O O O O Hf O Hf Hf Hf O Hf O Hf Hf O O O Hf O Hf Hf O O O O Hf O O O O O O Hf O O Hf O O Hf O O Hf Hf O O O O O O Sn Sn O Nd Sn O O Nd Sn O Sn O O Sn O O O O O O", "tags": "10001100010110110101101110011001111100011100111000100111100001000000010011211212221112221112221121211221212112211211211221221222211222112112221111111111111111111111111", "positions_angstrom": [[1.593, 3.814, 9.649], [8.499, 0.38, 6.35], [6.005, 5.307, 7.942], [9.253, 5.872, 6.885], [7.019, 1.785, 12.005], [6.777, 3.746, 10.077], [2.183, 1.842, 8.131], [8.112, 10.235, 7.793], [0.698, 2.908, 6.21], [6.252, 8.926, 9.127], [9.8, 2.844, 7.057], [9.775, 5.555, 10.286], [1.048, 2.313, 9.209], [5.594, 0.103, 7.324], [3.178, 5.9, 10.664], [9.021, 0.251, 11.155], [1.512, 9.627, 7.799], [6.566, 8.223, 10.538], [10.091, 1.973, 8.394], [9.336, 7.033, 9.717], [4.264, 3.965, 9.442], [7.318, 10.379, 5.338], [6.803, 0.904, 9.716], [3.008, 4.28, 10.408], [5.555, 0.401, 13.902], [7.854, 5.862, 6.053], [1.434, 7.113, 6.036], [-0.034, 1.331, 13.078], [2.542, 8.46, 9.821], [1.994, 0.681, 5.77], [9.397, 4.352, 7.424], [1.269, 8.415, 10.876], [0.057, 0.604, 11.656], [6.645, 4.225, 14.374], [1.132, 8.743, 16.358], [5.495, 7.1, 10.921], [5.011, 2.874, 6.135], [5.503, 6.865, 5.835], [4.252, 7.87, 5.843], [7.998, 7.498, 10.478], [9.124, 6.237, 12.684], [3.134, 3.418, 11.758], [9.069, 6.907, 8.148], [4.816, 9.271, 5.127], [10.472, 8.124, 9.954], [3.798, 8.313, 12.352], [7.129, 3.344, 11.604], [2.5, 8.381, 8.191], [2.096, 2.129, 6.526], [8.59, 2.023, 6.328], [4.103, 6.756, 11.745], [5.71, 4.23, 5.554], [5.738, 3.947, 8.818], [9.659, 4.996, 11.778], [8.722, 3.676, 11.897], [7.426, 0.468, 11.159], [7.767, 5.275, 14.849], [1.685, 7.072, 7.655], [0.053, 6.23, 5.917], [9.991, 10.393, 6.044], [1.025, 9.971, 6.269], [6.331, 4.167, 12.764], [6.66, 10.376, 8.505], [6.28, 5.552, 6.341], [3.852, 8.416, 7.31], [5.303, 1.534, 5.253], [3.381, 3.003, 6.101], [5.571, 2.79, 7.68], [1.128, 8.597, 5.441], [0.835, 1.509, 10.568], [5.718, 0.02, 5.7], [2.946, 6.941, 5.35], [8.116, 0.276, 19.508], [2.962, 7.653, 16.223], [6.38, 9.466, 21.586], [9.692, 3.054, 17.173], [4.305, 6.96, 17.625], [6.378, 4.219, 21.588], [0.481, 4.578, 12.692], [8.131, 3.893, 23.399], [8.13, 9.144, 23.399], [4.628, 5.333, 21.881], [2.897, 8.93, 18.136], [0.936, 0.334, 19.751], [9.965, 1.675, 19.088], [9.879, 9.467, 21.583], [1.137, 1.45, 23.346], [8.129, 10.582, 21.873], [0.968, 4.271, 16.984], [2.95, 3.532, 19.516], [8.158, 4.161, 18.044], [9.882, 1.492, 21.392], [4.631, 1.45, 23.346], [2.876, 4.22, 21.588], [6.475, 7.745, 13.589], [1.15, 2.9, 18.856], [4.63, 10.581, 21.874], [4.695, 2.725, 19.028], [1.127, 3.891, 23.406], [4.2, 5.822, 13.025], [6.29, 5.057, 17.839], [6.379, 6.743, 21.396], [2.879, 7.997, 22.978], [9.718, 5.527, 17.729], [2.879, 2.744, 22.973], [10.158, 6.61, 19.381], [9.88, 2.746, 22.974], [9.954, 0.239, 17.636], [8.136, 9.591, 17.396], [1.125, 9.144, 23.4], [1.129, 5.331, 21.881], [10.262, 7.221, 16.361], [3.047, 4.187, 17.577], [2.882, 1.497, 21.386], [4.925, 10.656, 19.738], [2.886, 6.981, 19.268], [4.625, 3.891, 23.402], [6.07, 6.558, 19.199], [4.916, 9.242, 18.352], [9.882, 4.216, 21.587], [8.122, 1.454, 23.343], [1.349, 5.384, 19.799], [1.135, 6.703, 23.35], [1.128, 10.583, 21.873], [9.673, 8.214, 18.223], [2.884, 6.747, 21.394], [2.878, 9.471, 21.591], [9.879, 6.742, 21.396], [8.131, 6.702, 23.352], [4.333, 8.879, 15.532], [6.451, 1.492, 19.2], [6.378, 1.493, 21.387], [4.63, 9.14, 23.399], [6.38, 7.994, 22.978], [8.099, 5.738, 19.673], [10.482, 5.436, 15.368], [9.88, 7.999, 22.975], [4.278, 5.328, 19.785], [6.743, 8.228, 18.362], [6.377, 2.745, 22.971], [8.131, 5.332, 21.879], [4.63, 6.7, 23.356], [8.271, 2.883, 19.527], [1.151, 8.004, 19.74], [8.308, 7.875, 16.156], [1.543, 6.472, 17.504], [6.822, 2.619, 17.418], [4.979, 3.649, 17.09], [0.924, 9.469, 18.307], [5.267, 4.455, 15.205], [3.301, 3.972, 13.83], [8.137, 7.14, 14.224], [6.683, 9.548, 11.581], [2.335, 6.462, 14.784], [9.842, 2.91, 14.407], [6.315, 1.191, 15.557], [7.347, 2.785, 14.74], [5.042, 9.06, 13.657], [6.219, 10.632, 17.547], [4.638, 7.943, 19.883], [0.739, 6.425, 13.579], [1.397, 7.228, 11.951], [0.963, 9.762, 11.708], [7.971, 10.631, 15.734], [1.443, 3.316, 15.373], [10.063, 7.849, 14.38], [4.554, 2.035, 16.002]]}, "notes_on_the_results": {"known_limit": "Where our DFT code holds a lanthanide's 4f shell in the core, it uses pslibrary's PAW files with an added f projector. That projector was set by agreement with VASP, so a repeat in VASP isn't wholly independent. "}, "run_times": ["melt and quench of 2 cells with the learned potential PET-MAD, 64 runs (167 atoms): 2,183 to 5,127 s each on 4 vCPUs (AMD EPYC, Intel Xeon).", "r²SCAN relaxation in our DFT code, 128 runs (167 atoms): 126 to 1,354 s each on 16 vCPUs (AMD EPYC, Intel Xeon).", "HSE06 single point in our DFT code, 3 runs (167 atoms): 932 to 1,155 s each on 16 vCPUs (Intel Xeon)."]}